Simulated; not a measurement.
{"formula": "Hg2CdTeSe2", "space_group": "Cmc2_1", "property": "Seebeck coefficient against doping and temperature", "of": {"carriers": "electrons"}, "method": {"name": "Boltzmann equation at a constant relaxation time, on HSE06's bands with spin–orbit coupling, as our own script fitted them to its levels and r²SCAN's", "program": "The DFT code and BoltzTraP2 26.3.1", "known_error": "In our tests on five undoped semimetals at 300 K, it had the wrong sign in two, and missed the measured coefficients by 8 to 79 μV/K, while it gave another, Fe₂VAl, a false gap of about 1 eV. In later tests with the DFT code on ScAs and WSi₂, whose bands overlap by over 1 eV, it had the right signs, and missed their small coefficients by up to 7 μV/K. In our tests on 16 doped crystals with gaps under 1 eV in r²SCAN, it missed 66 measured coefficients by 20 μV/K in the median, and nine in ten by under 70."}, "notes": ["BoltzTraP2 interpolated the bands from 115 k-points that symmetry leaves distinct, and misses further points near the edges by about 3 meV.", "The undoped values hang on the gap, and the coefficient above all on the assumption that electrons and holes have the same relaxation time. At 300 K they hold only for a perfect crystal, since a real one's defects can outnumber so few carriers.", "Each mass is that of one parabolic band with as many electrons and the same conductivity or Seebeck coefficient. Those are of the electrons alone, and count the undoped crystal's own among them.", "The values without an axis are for grains of all orientations side by side.", "While one sign of carrier conducts, the coefficient depends on how the relaxation time changes with energy, and not on its length. The second set of values has scattering in proportion to the density of states, which in doped crystals missed measurements by more, nearly always falling short, and sometimes had the wrong sign.", "The highest power factor is sought among the dopings of 10¹⁷ to 10²¹ per cm³ that give the coefficient the carriers' own sign, and leave the Fermi level within 0.5 eV of the gap.", "Doping only moves the Fermi level in the static crystal's bands, which is crude at 10²¹ per cm³. Phonon drag and polarons are left out, and whether the crystal can be so doped or so heated isn't calculated."], "caution": "Some of these results are doubtful; see the notes after them.", "structure": {"cell": {"a": 13.253, "b": 7.657, "c": 7.261}, "sites": [["Hg", "8b", 0.1714, 0.1624, 0], ["Cd", "4a", 0, 0.3137, 0.4726], ["Te", "4a", 0, 0.3329, 0.861], ["Se", "8b", 0.1694, 0.1632, 0.3675]], "relaxed_in": "r²SCAN+rVV10", "starting_structure": "a calculated one from the Alexandria database"}, "values": {"net_doping_per_cm3": [1e+18, 1e+19, 1e+20, 1e+21], "seebeck_coefficient_microvolt_per_K": {"300 K": [-111, -39, null, null], "600 K": [-185, -78, null, null], "900 K": [-164, -113, null, null]}, "seebeck_coefficient_with_scattering_by_density_of_states_microvolt_per_K": {"300 K": [-59, -6, null, null], "600 K": [-118, -17, null, null], "900 K": [-117, -36, null, null]}, "seebeck_coefficient_by_axis_microvolt_per_K": {"a": {"300 K": [-112, -39, null, null], "600 K": [-185, -78, null, null], "900 K": [-162, -113, null, null]}, "b": {"300 K": [-111, -39, null, null], "600 K": [-184, -77, null, null], "900 K": [-161, -112, null, null]}, "c": {"300 K": [-111, -39, null, null], "600 K": [-186, -78, null, null], "900 K": [-169, -114, null, null]}}, "conductivity_over_relaxation_time_1e18_per_ohm_m_s": {"300 K": [0.54, 3.3, null, null], "600 K": [0.5, 3.2, null, null], "900 K": [0.86, 3.0, null, null]}, "conductivity_over_relaxation_time_by_axis_1e18_per_ohm_m_s": {"a": {"300 K": [0.5, 3.0, null, null], "600 K": [0.46, 2.9, null, null], "900 K": [0.79, 2.8, null, null]}, "b": {"300 K": [0.54, 3.3, null, null], "600 K": [0.5, 3.1, null, null], "900 K": [0.85, 2.9, null, null]}, "c": {"300 K": [0.59, 3.6, null, null], "600 K": [0.55, 3.5, null, null], "900 K": [0.94, 3.3, null, null]}}, "undoped_seebeck_coefficient_microvolt_per_K": {"300 K": -433, "600 K": -218, "900 K": -157}, "undoped_seebeck_coefficient_with_scattering_by_density_of_states_microvolt_per_K": {"300 K": -458, "600 K": -208, "900 K": -136}, "undoped_seebeck_coefficient_by_axis_microvolt_per_K": {"a": {"300 K": -430, "600 K": -215, "900 K": -153}, "b": {"300 K": -419, "600 K": -213, "900 K": -152}, "c": {"300 K": -449, "600 K": -225, "900 K": -164}}, "undoped_conductivity_over_relaxation_time_1e18_per_ohm_m_s": {"300 K": 0.004, "600 K": 0.17, "900 K": 0.7}, "undoped_conductivity_over_relaxation_time_by_axis_1e18_per_ohm_m_s": {"a": {"300 K": 0.0036, "600 K": 0.16, "900 K": 0.65}, "b": {"300 K": 0.004, "600 K": 0.17, "900 K": 0.69}, "c": {"300 K": 0.0044, "600 K": 0.19, "900 K": 0.76}}, "undoped_carriers_of_each_sign_per_cm3": {"300 K": 6000000000000000.0, "600 K": 3.3e+17, "900 K": 1.7e+18}, "fermi_level_above_the_conduction_band_bottom_eV": {"300 K": [0.08, 0.29, null, null], "600 K": [0.04, 0.27, null, null], "900 K": [0.06, 0.25, null, null]}, "conductivity_mass_in_electron_masses": {"300 K": [0.052, 0.085, null, null], "600 K": [0.061, 0.089, null, null], "900 K": [0.075, 0.095, null, null]}, "seebeck_mass_in_electron_masses": {"300 K": [0.041, 0.061, null, null], "600 K": [0.046, 0.062, null, null], "900 K": [0.054, 0.066, null, null]}, "highest_power_factor_over_relaxation_time_1e10_W_per_m_K2_s": {"300 K": 0.69, "600 K": 2.0, "900 K": 3.9}, "doping_at_that_power_factor_per_cm3": {"300 K": 6e+17, "600 K": 4e+18, "900 K": 1e+19}, "seebeck_coefficient_at_that_power_factor_microvolt_per_K": {"300 K": -141, "600 K": -115, "900 K": -101}, "gap_of_these_bands_eV": 0.29}, "ground_state": {"method": "r²SCAN+rVV10", "program": "dft", "energy_above_hull_meV_per_atom": 43, "magnetic_order": "none"}, "notes_on_the_results": {"notes": ["The bands are r²SCAN's, corrected by a fit to HSE06's own levels at 50 k-points. Near the edges the fit misses a point that is left out of it by about 10 meV, on average.", "The bands have a gap of 0.29 eV, against next to no gap or overlap in r²SCAN with spin–orbit coupling.", "Within 0.3 eV of their bottom, the conduction bands have minima at Γ (one valley).", "If the real crystal has a gap, even HSE06 may leave it too narrow or closed, since the structure was relaxed without one, which can move the bonds that set it.", "The undoped crystal's own electrons and holes change the coefficient by 10 μV/K or more up to 10¹⁸ per cm³ at 600 K and up to 10¹⁸ at 900 K, and the second set's often at heavier doping and lower temperature too. Those values hang on the gap, and on giving electrons and holes the same relaxation time.", "A null Seebeck coefficient at one doping is where the Fermi level would lie over 0.5 eV beyond the gap, which wasn't calculated.", "The remaining notes are on the crystal's structure and ground state.", "The ground state's bands, in r²SCAN+rVV10, touch or overlap only slightly, and that functional can close a real gap."]}, "run_times": {"this_property": ["r²SCAN single point (12 atoms, 36 k-points): 19 s on 4 vCPUs (AMD EPYC).", "r²SCAN single point (12 atoms, 240 k-points): 20 s on 16 vCPUs (AMD EPYC).", "r²SCAN single point with band energies (12 atoms, 120 k-points, bands at 124 k-points): 35 s on 16 vCPUs (AMD EPYC).", "r²SCAN single point with band energies, 2 runs (12 atoms, 120 k-points, bands at 4 k-points): 35 to 43 s each on 4 vCPUs (AMD EPYC).", "r²SCAN+SOC single point with band energies, 7 runs (12 atoms, 160 k-points): from 41 s (bands at 17 k-points) to 4.0 min (bands at 27 k-points) on 16 vCPUs, summing to 12 min.", "Gaussian-process model of a hybrid's correction to the bands, 4 runs: 1 to 2 s each on 4 vCPUs (AMD EPYC), summing to 7 s.", "HSE06+SOC single point with band energies, 7 runs (12 atoms, 3×3×3 k-mesh, bands at 6 k-points, light settings): 1.9 to 6.3 min each on 32 vCPUs, summing to 31 min.", "BoltzTraP2, band interpolation and Boltzmann transport (12 atoms, 12 bands, 115 irreducible k-points): 12 s on 4 vCPUs (AMD EPYC).", "BoltzTraP2, band interpolation and search for valleys (12 atoms, 12 bands, 115 irreducible k-points): 8 s on 4 vCPUs (AMD EPYC).", "Together these used 20 vCPU-hours."]}}